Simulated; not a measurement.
{"formula": "Hg3Se2Br2", "space_group": "C2/m", "property": "band gap", "method": {"name": "HSE06, without phonons or spin–orbit coupling, but for the values that name the coupling", "program": "dft", "known_error": "In our tests on 150 semiconductors to which it gave 1 to 4 eV, HSE06 missed the measured gap by 0.3 eV on average, and was up to about 1 eV too narrow in ionic ones."}, "notes": ["The change that spin–orbit coupling makes to the gap is from HSE06 made self-consistent with it.", "Coordinates of k are in the reciprocal axes of the conventional cell."], "values": {"band_gap_eV": 2.32, "gap_type": "indirect", "valence_top_at": "zone-boundary point k = (1, 0, 0)", "conduction_bottom_at": "Γ", "least_direct_gap_eV": 2.44, "least_direct_gap_at": "Γ", "band_gap_with_spin_orbit_eV": 2.27, "least_direct_gap_with_spin_orbit_eV": 2.39}, "measured": ["Measured: band gap 2.22 eV (direct)."], "structure": {"cell": {"a": 17.515, "b": 9.339, "c": 9.889, "beta": 90.53}, "sites": [["Hg", "4e", 0.25, 0.25, 0], ["Hg", "4g", 0, 0.2382, 0], ["Hg", "4i", 0.2262, 0, 0.2842], ["Hg", "4i", 0.4723, 0, 0.7263], ["Hg", "8j", 0.1231, 0.224, 0.7044], ["Se", "8j", 0.0202, 0.232, 0.2535], ["Se", "8j", 0.2334, 0.268, 0.2538], ["Br", "4i", 0.1173, 0, 0.5057], ["Br", "4i", 0.1272, 0, 0.9764], ["Br", "4i", 0.3762, 0, 0.4718], ["Br", "4i", 0.3768, 0, 0.0259]], "relaxed_in": "r²SCAN+rVV10", "starting_structure": "a measured one from the Crystallography Open Database"}, "ground_state": {"method": "r²SCAN+rVV10", "program": "dft", "energy_above_hull_meV_per_atom": 0, "band_gap_eV": 1.75, "band_gap_with_spin_orbit_eV": 1.7, "magnetic_order": "none"}, "run_times": {"this_property": ["HSE06 single point with band energies (28 atoms, 15 k-points, bands at 5 k-points): 2.9 min on 32 vCPUs (Intel Xeon).", "HSE06 single point with band energies (28 atoms, 6 k-points, bands at 1 k-point): 22 s on 32 vCPUs (AMD EPYC).", "HSE06+SOC single point with band energies (28 atoms, 6 k-points, bands at 1 k-point): 2.2 min on 32 vCPUs (AMD EPYC).", "Together these used 2.9 vCPU-hours."]}}